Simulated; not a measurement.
{"formula": "Fe5Co3", "space_group": "Immm", "property": "relaxed structure and formation energy", "method": {"name": "r²SCAN", "program": "dft", "known_error": "On magnetic metals in our tests, it missed measured formation enthalpies by 0.08 eV per atom and volumes by 2% on average. Its competing phases and elements may have used any of our builds. Put on one zero, their energies agreed within 0.13 meV per atom in nine of ten, but about one magnetic run in fifty ended in another state."}, "notes": ["A learned potential took the relaxation's first steps, and DFT finished it. No distortion of lower symmetry was looked for, except any that an order of spins or orbitals brings, so the crystal may be unstable against one.", "The hull is built from a list of measured and predicted phases of these elements, in the same method. Most of those were relaxed by a learned potential and then loosely by DFT, which in a few left the potential's cell as it was.", "In our tests the cohesive energies of 22 transition metals missed by 0.4 eV per atom on average, and a compound carries its elements' errors in proportion.", "The states at the Fermi level are averaged over about 0.1 eV.", "A label such as Fe1 counts that element's sites, in the structure's order.", "The formation energy is relative to ferromagnetic bcc Fe and ferromagnetic fcc Co (lower in r²SCAN than its usual form).", "r²SCAN puts the magnetic metals Cr, Fe and Co too low in energy beside many of their compounds, so one that has been made can seem unstable, most of all where that element is among its competing phases. In our tests, the formation energies of CoSb, Co₂P, Zr₂Co, HfCo₂, FeGe, FeSi and Cr₃Si lay about 0.1 to 0.2 eV per atom above measured ones, but those of Pt's alloys with Cr or Fe (CrPt₃, FePt, FePt₃ and Fe₃Pt) lay about as far below.", "r²SCAN can give a metal moments that are too large, or that the real one lacks, and can choose the wrong order."], "caution": "Some of these results are doubtful; see the notes after them.", "structure": {"cell": {"a": 2.834, "b": 4.012, "c": 16.151}, "sites": [["Fe", "2a", 0, 0, 0], ["Fe", "4i", 0, 0, 0.2478], ["Fe", "4j", 0.5, 0, 0.3759], ["Co", "2c", 0.5, 0.5, 0], ["Co", "4j", 0.5, 0, 0.1241]], "relaxed_in": "r²SCAN", "before_relaxation": {"source": "a calculated one from the Alexandria database", "space_group": "Immm", "cell": {"a": 2.852, "b": 4.027, "c": 16.109}, "sites": [["Fe", "2a", 0, 0, 0], ["Fe", "4i", 0, 0, 0.2492], ["Fe", "4j", 0.5, 0, 0.3753], ["Co", "2c", 0.5, 0.5, 0], ["Co", "4j", 0.5, 0, 0.1243]]}}, "values": {"formation_energy_eV_per_atom": -0.18, "energy_above_hull_meV_per_atom": 1, "cohesive_energy_eV_per_atom": 4.87, "band_gap_eV": 0.0, "states_at_fermi_level_per_eV_per_atom": 0.32, "unenhanced_sommerfeld_coefficient_mJ_per_K2_per_mol_of_atoms": 0.75, "density_g_per_cm3": 8.25, "volume_Å3_per_atom": 11.48, "magnetic_order": "ferromagnetic", "kind_of_order_is_decided_in_this_method": true, "net_moment_μB_per_formula_unit": 19.6, "dimensions_of_bonding": 3, "is_polar": false, "nearest_neighbours_Å": {"Fe–Co": 2.45}, "neighbours": {"Fe1": "8 Co (4 at 2.45 and 4 at 2.46 Å) and 6 Fe (2 at 2.83 and 4 at 2.84 Å)", "Fe2": "4 Co (2 at 2.45 and 2 at 2.88 Å) and 10 Fe (4 at 2.46, 2 at 2.51 and 4 at 2.83 Å)", "Fe3": "6 Co (2 at 2.45 and 4 at 2.46 Å) and 8 Fe (2 at 2.51, 4 at 2.83 and 2 at 2.84 Å)", "Co1": "8 Fe (4 at 2.45 and 4 at 2.46 Å) and 6 Co (2 at 2.83 and 4 at 2.84 Å)", "Co2": "10 Fe (4 at 2.45, 4 at 2.46 and 2 at 2.88 Å) and 4 Co (2 at 2.83 and 2 at 2.84 Å)"}, "lowest_mixture_of_other_formulas": [{"formula": "Fe9Co7", "space_group": "Pm-3m", "share_of_atoms": 0.588, "formation_energy_eV_per_atom": -0.205, "structure_is_from": "the Materials Project"}, {"formula": "Fe5Co2", "space_group": "R-3m", "share_of_atoms": 0.412, "formation_energy_eV_per_atom": -0.146, "structure_is_from": "Alexandria"}], "energy_above_that_mixture_meV_per_atom": 1}, "notes_on_the_results": {"notes": ["Another structure of this formula, one from the Materials Project in space group Im-3m, lies 1 meV per atom below the crystal, which counts as a tie, and has nearly the same volume."]}, "run_times": {"relaxation_and_ground_state": ["The learned potential PET-OMat, first guess at the structure, which DFT may not use (8 atoms): 9 s on 4 vCPUs (AMD EPYC).", "r²SCAN single point, 20 runs (8 atoms): from 13 s (96 k-points, spin-polarised) to 64 s (512 k-points, spin-polarised, light settings) on 4 vCPUs (Intel Xeon), summing to 12 min.", "r²SCAN single point, 26 runs (spin-polarised): from 10 s (16 atoms, 256 k-points, light settings) to 46 s (32 atoms, 128 k-points, light settings) on 16 vCPUs (Intel Xeon), summing to 12 min.", "r²SCAN relaxation, 6 runs (spin-polarised): from 16 s (8 atoms, 405 k-points, 6 steps) to 2.5 min (32 atoms, 112 k-points, 7 steps) on 16 vCPUs (Intel Xeon), summing to 5.5 min.", "r²SCAN single point with band energies (8 atoms, 960 k-points, bands at 370 k-points, spin-polarised): 19 s on 16 vCPUs (AMD EPYC).", "Together these used 5.5 vCPU-hours."]}}